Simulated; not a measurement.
{"material": "amorphous SiO₂/largely crystalline HfO₂ with an oxide layer of Gd, at 3.6×10¹⁴ cations/cm²", "family": "thinner and thicker dipole layers between amorphous silica and largely crystalline hafnia", "design": {"dopant": "Gd", "codopant": null, "share": 50, "cations": 4}, "added_cations_1e14_per_cm2": {"Gd": 3.63}, "method": "Learned potentials made this structure. NEP89 quenched the two films, and PET-MAD relaxed them, and then, with every mass set to 25 u, melted the middle of the stack at 5000 K, held it at 3200 K for 4.5 ps, cooled it to 1400 K in 9 ps and then to 100 K, and relaxed it. r²SCAN in VASP at 420 eV (PAW, Γ point, dipole correction) then relaxed it for up to 12 steps, towards 0.12 eV/Å. Atoms tagged 0 stayed where the potentials put them, and those tagged 2 moved as one body. A threshold shift is the vacuum step of a blank, which is the same stack with a layer of HfO₂, less this stack's. The learned potential is poor for open 4f shells, so it melted Y in place of Gd, and only the DFT relaxation tells the two apart. There Gd is trivalent, with its 4f electrons held in the core, so their levels are left out of the gap. Our DFT code has no PAW file of Eu, Gd or Yb with 4f in the core, so VASP calculated these cells. The undoped ones are our DFT code's. The blank's layer has as many cations as this one. What HSE06 adds to the blank is taken from a blank with eight. No cell was tested for whether bonds still join the silica to the hafnia.", "check_against_measurements": {"summary": "At these doses this method failed its check, on La, Al and Y. With 4 cations their shifts from the blank were 0.165 V off (root mean square), where predicting no shift gives 0.166, and with 12 they were 0.37 V off, against 0.29. From the stack with no layer, which wasn't the check's zero, they were 0.05 and 0.20 V off. At both doses the three came out in the measured order, and differences between them were 0.04 and 0.31 V off, against 0.26 and 0.47 for predicting none. The measured values were interpolated or scaled from other doses. The other elements, and the gap, thickness and energy, are unchecked.", "properties": {}}, "limits": "There is no silicon channel, gate metal or fixed charge, and the layer was put at the interface by hand. The potentials have no explicit long-range electrostatics. PET-MAD's energies favour large dipoles more than r²SCAN's do, so it probably exaggerates differences between layers. The slab's free faces can set its gap. The melt's height is fixed by an assumed volume for each oxide, which the added thickness mostly repeats.", "zero_of_the_shifts": "The blank only adds HfO₂ to HfO₂, which should shift nothing, yet its vacuum step lies 0.21 ± 0.05 V from that of the stack with no layer, for an unknown cause. So the zero of these shifts is unsure by about that much, and those from the blank were mostly more negative than the measured ones.", "cells": 127, "threshold_shift_V": {"mean": -0.266, "standard_error": 0.08}, "added_thickness_angstrom": {"mean": 1.327, "standard_error": 0.023}, "slab_gap_r2SCAN_plus_HSE06_opening_eV": {"mean": 4.973, "standard_error": 0.07}, "energy_per_cation_from_crystalline_oxide_eV": {"mean": -0.252, "standard_error": 0.062}, "single_cells_shifts_V": [-1.03, -0.35, -0.91, 0.61, 1.42, -1.36, -1.18, -0.77, -0.9, 0.29, -0.81, -0.29, 0.49, -0.31, -1.14, 0.08, -2.06, -1.3, 1.05, 0.58, -0.67, -0.77, -1.86, 0.97, 0.76, 0.8, 1.95, -0.73, -1.39, -0.88, -0.7, -1.26, 0.35, -0.43, 0.32, 0.32, -1.2, 1.2, -0.03, -0.38, -2.01, 1.45, 0.21, -0.56, 0.23, 0.3, -0.41, -1.04, -1.66, 0.76, -0.32, -2.43, 2.24, -0.43, 0.51, -1.64, -1.31, 0.98, -0.28, -0.08, -0.3, 0.38, 1.29, -1.03, 0.33, -0.17, -0.46, 0.34, -1.53, 1.0, 0.34, -0.71, -0.42, -1.05, 1.16, -1.36, -1.28, -0.82, -0.89, 0.11, 0.72, 0.51, 0.02, -0.86, -2.21, 0.74, -1.64, 0.22, 0.37, 1.56, -0.41, -0.55, 0.73, 0.22, -0.53, 0.51, -0.04, -1.27, -0.55, 0.51, -0.69, 0.21, -0.9, -0.97, -0.8, -1.11, -0.3, -0.56, -0.08, -0.1, -1.42, -0.8, 0.43, 0.19, -1.38, -0.63, -0.39, 0.31, -0.56, -0.32, -0.63, -1.01, -0.65, 0.16, 0.26, 1.38, 0.62], "report": "Means over 127 cells, each ± its standard error. Learned potentials melted, quenched and relaxed them, and r²SCAN relaxed their middles further.\nLeft out: 1 because the gap was under 0.2 eV.\nThreshold shift from the blank: −0.27 ± 0.08 V. Single cells scatter by 0.90 V, with quartiles of −0.89, −0.35 and +0.34 V.\nThat is a dipole of −0.19 ± 0.06 D for each added cation, counted positive where the hafnia's side is positive.\nFrom the stack with no layer, the shift would be −0.05 ± 0.08 V. At this dose that zero came nearer the measurements, on the three elements that were compared.\nFormal ionic charges on the same atoms, with no electronic screening, would give −0.42 ± 0.32 V from the blank.\nMeasured with Gd alone, in other stacks: about −0.35 V from a cap of unknown dose, though +0.11 V without the gate's silicon overlayer (Caraveo-Frescas et al., Applied Physics Letters, 2012).\nGd: effective coordination number 5.0, with Gd–O bonds of 2.28 Å. Of its oxygens, 51% also bind Si and 63% Hf. Its depths have a standard deviation of 1.5 Å.\nAgainst the stack with no layer, Si–O–Si bridges change by −1.5 ± 0.2 a cell, and oxygens on just one Si by +3.1 ± 0.3. Against the blank, whose HfO₂ itself opens about two bridges, they change by +0.0 ± 0.2 and +0.0 ± 0.4.\nThickness added to the stack with no layer: +1.33 ± 0.02 Å. The melt was held 1.39 Å taller, by an assumed 38.2 Å³ for each added cation with its oxygen, so this thickness mostly repeats an input.\nGap of the whole slab: 4.97 ± 0.07 eV, against 5.13 in the blank. It is r²SCAN's mean of 3.93 eV, plus the 1.04 eV that HSE06 adds in 4 of the cells.\nIn r²SCAN the highest filled state lies 93% on O, with 34% in the two unmelted outer layers. In r²SCAN the lowest empty state lies 67% on Hf, 20% on O, 9% on Gd, with 63% in the two unmelted outer layers. A state's shares are of its weight inside VASP's PAW spheres, and another division would give other shares.\nEnergy to take in a cation from Gd₂O₃ (space group 206, relaxed in r²SCAN in VASP): −0.25 ± 0.06 eV. It includes what the fast quench leaves in the glass.\nThe learned potential is poor for open 4f shells, so it melted Y in place of Gd, and only the DFT relaxation tells the two apart. The undoped ones are our DFT code's.\nThe blank's layer has as many cations as this one. What HSE06 adds to the blank is taken from a blank with eight. No cell was tested for whether bonds still join the silica to the hafnia.\nr²SCAN's root mean square force on the melted atoms was 0.29 eV/Å before it relaxed them. The largest force left in a cell has a median of 0.15 eV/Å, and is at most 4.29.", "run_times": ["melt and quench of 2 cells with the learned potential PET-MAD, 64 runs (154 atoms): 1,945 to 4,539 s each on 4 vCPUs (AMD EPYC, Intel Xeon).", "r²SCAN relaxation in VASP, 128 runs (154 atoms): 628 to 22,147 s each on 16 vCPUs (AMD EPYC, Intel Xeon).", "HSE06 single point in VASP, 4 runs (154 atoms): 990 to 1,889 s each on 16 vCPUs (AMD EPYC)."]}